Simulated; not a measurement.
{"formula": "Ti2SiP3", "space_group": "P-4m2", "property": "electric field gradients and quadrupole couplings", "method": {"name": "r²SCAN", "program": "dft", "known_error": "In our tests on 74 crystals, 83 quadrupole couplings of various elements lay typically 10% from the measured ones, and within 25% four times in five, though small ones can be far off."}, "notes": ["The gradients are for atoms at rest. Vzz is the tensor's principal value of largest size. A coupling is the size of eQVzz/h, for the isotope's tabulated quadrupole moment Q (Stone, IAEA, INDC(NDS)-0833, 2021). A site's number counts its element's sites in the structure's order."], "caution": "Some of these results are doubtful; see the notes after them.", "values": {"sites": {"Ti": {"Vzz_1e21_V_per_m2": 1.33, "asymmetry": 0.46, "Vzz_axis": "at right angles to c", "isotope": "49Ti", "quadrupole_coupling_size_MHz": 7.93, "highest_NQR_line_MHz": 1.66}, "Si": {"Vzz_1e21_V_per_m2": -6.5, "asymmetry": 0.0}, "P1": {"Vzz_1e21_V_per_m2": -5.55, "asymmetry": 0.0}, "P2": {"Vzz_1e21_V_per_m2": -0.35, "asymmetry": 0.67}}}, "structure": {"cell": {"a": 3.358, "c": 7.626}, "sites": [["Ti", "2g", 0, 0.5, 0.2654], ["Si", "1a", 0, 0, 0], ["P", "1b", 0.5, 0.5, 0], ["P", "2g", 0, 0.5, 0.6064]], "relaxed_in": "r²SCAN", "starting_structure": "a guess, made by putting other elements into a structure that a learned potential had relaxed, and scaling its cell"}, "ground_state": {"method": "r²SCAN", "program": "dft", "energy_above_hull_meV_per_atom": 112, "magnetic_order": "none"}, "notes_on_the_results": {"notes": ["At Si, P1 and P2, a coarser mesh of k-points may change the gradient by up to a quarter, or by 0.04 × 10²¹ V/m² where it is small."]}, "run_times": {"this_property": ["r²SCAN single point with electric field gradients (6 atoms, 4,536 k-points): 10 s on 16 vCPUs (AMD EPYC).", "r²SCAN single point with electric field gradients (6 atoms, 2,250 k-points): 14 s on 4 vCPUs (AMD EPYC).", "Together these used 3.6 vCPU-minutes."]}}